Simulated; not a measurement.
{"formula": "In7AlP8", "space_group": "F-43m", "property": "point defect", "of": {"defect": "Al on In's site", "site": ["In", "4a", 0, 0, 0]}, "method": {"name": "HSE06 supercell at one k-point, with the atoms held where r²SCAN+rVV10 left them after a search in PBEsol, and corrected for its size", "program": "VASP 6.6.1, with our DFT code for the band gap and the permittivities, and pydefect 0.10.1 for the correction", "known_error": "This sort of defect wasn't checked systematically, but donors' levels deeper than 0.1 eV were 0.3 eV from measured ones on average, and anion vacancies' 0.5 eV."}, "notes": ["VASP then ran HSE06 on one of the defect's structures and on the perfect cell, with the atoms held. Those are the states that were stable in r²SCAN or might become so, and the hybrid hasn't tested any other charge. The valence-band top is the perfect cell's highest level, moved by r²SCAN's step from its k-point to the true top, and the gap of 1.7 eV is HSE06's by our DFT code.", "An electron that might trap itself beside it wasn't sought. Only the nearest neighbours are listed, so longer bonds may be left out.", "The remaining notes are on the crystal's structure and ground state.", "The gap in r²SCAN+rVV10 is typically 20 to 30% too narrow, by our tests."], "values": {"host_band_gap_eV": 1.7, "stable_charges": [0], "transition_levels": []}, "structure": {"cell": {"a": 11.663}, "sites": [["In", "4a", 0, 0, 0], ["In", "24g", 0.0006, 0.25, 0.25], ["Al", "4b", 0.5, 0.5, 0.5], ["P", "16e", 0.3806, 0.3806, 0.3806], ["P", "16e", 0.875, 0.875, 0.875]], "relaxed_in": "r²SCAN+rVV10", "starting_structure": "an ordered model of a disordered alloy, made by putting other elements into a structure from the Materials Project or the Crystallography Open Database and relaxing it with the learned potential PET-OMat"}, "ground_state": {"method": "r²SCAN+rVV10", "program": "our DFT code", "energy_above_hull_meV_per_atom": 9, "magnetic_order": "none"}, "notes_on_the_results": {"notes": ["Charges from +2 to −2 were calculated, in a supercell of 64 atoms whose images lie 11.7 Å apart. There, at one mean-value k-point, away from Γ, VASP relaxed 16 defect structures with PBEsol, and then, with r²SCAN+rVV10, the best at each charge that the defect held. A relaxation stops, often at its first step in the second functional, once it is predicted to gain under 4 meV more in the first or 8 meV in the second, and that gain is counted. One that runs out of steps may have up to 50 meV left. The size correction (after Kumagai and Oba) uses a static permittivity of 12.0. Of two sites it is on the one that is lowest at a charge of 0, by 0.16 eV in PBEsol. Its other charges were started only there, and on another site its levels may differ.", "The defect is neutral at every Fermi level, with no level found in the gap. No positive state was found to be stable in the gap. No negative state was found to be stable in the gap.", "Counting from the valence-band top, the study from r²SCAN+rVV10's energies, in the same gap, has no level in the gap.", "At a charge of 0, it has 4 P at 2.37 Å, where In had 4 P at 2.52 Å."]}, "run_times": {"this_property": ["Our DFT code, r²SCAN single point, 2 runs (16 atoms): 6 s (3×3×3 k-mesh) and 10 s (5×5×5 k-mesh) on 4 vCPUs (AMD EPYC).", "Our DFT code, r²SCAN single point with band energies, 3 runs (16 atoms): from 11 s (3×3×3 k-mesh, bands at 2 k-points) to 17 s (4×4×4 k-mesh, bands at 4 k-points) on 4 vCPUs (AMD EPYC), summing to 42 s.", "Our DFT code, HSE06 single point (16 atoms, 4×4×4 k-mesh): 47 s on 16 vCPUs (AMD EPYC).", "Our DFT code, r²SCAN DFPT Γ-point phonons, permittivity and Born charges with their ground state (16 atoms, 4×4×4 k-mesh, 4×4×4 k-mesh for the density and further k-points of its own for the field's response): 74 s on 16 vCPUs (AMD EPYC).", "pydefect, finite-size charge corrections, 14 runs: 2 to 3 s each on 4 vCPUs, summing to 32 s.", "Its runs, timed or not, include those on the perfect crystal, and the semilocal search for the defect's structures."]}}